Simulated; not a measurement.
{"formula": "Bi2O3", "space_group": "R-3c", "property": "band gap under pressure", "method": {"name": "r²SCAN, from cells of slightly less and more volume with the shape and atoms relaxed, at 0 K", "program": "dft", "known_error": "In our tests of r²SCAN on nine mostly stiff crystals without moments, the gap's dE/d ln V was on average 1.0 eV from the measured one and its dE/dP 7 meV per GPa, though a soft crystal's error per GPa can be many times that."}, "notes": ["The slopes leave out spin–orbit coupling, which can change them.", "The remaining notes are on the crystal's structure and ground state.", "With spin–orbit coupling a gap in r²SCAN is usually too narrow, so it needn't be nearer the real one than the gap without."], "caution": "Some of these results are doubtful; see the notes after them.", "values": {"gap_slope_with_pressure_meV_per_GPa": -44.6, "gap_slope_with_log_volume_eV": 2.79, "least_direct_gap_slope_with_log_volume_eV": 1.77, "hydrostatic_bulk_modulus_GPa": 62.7}, "measured": ["Measured on Bi2O3 (alpha, monoclinic, P21/c): bulk modulus 85.4 GPa (powder, 300 K, high-pressure synchrotron XRD)."], "structure": {"cell": {"a": 6.368, "c": 13.802}, "sites": [["Bi", "12c", 0, 0, 0.1352], ["O", "18e", 0.2495, 0, 0.25]], "relaxed_in": "r²SCAN", "starting_structure": "a calculated one from the Alexandria database"}, "ground_state": {"method": "r²SCAN", "program": "dft", "energy_above_hull_meV_per_atom": 44, "band_gap_eV": 2.6, "band_gap_with_spin_orbit_eV": 2.32, "magnetic_order": "none"}, "notes_on_the_results": {"notes": ["With 2% less and more volume (steps of 0.02 in ln V), and the shape and atoms relaxed, the pressure changes by +1.35 and −1.16 GPa, which is a bulk modulus of 62.7 GPa. Each 1% of volume changes a by 0.22% and c by 0.55%.", "The r²SCAN gap changes by −56 meV when squeezed and by +56 meV when stretched, so dE/d ln V is 2.79 eV and dE/dP is −44.6 meV per GPa.", "The least direct gap changes by −36 meV when squeezed and by +35 meV when stretched, so its dE/d ln V is 1.77 eV and its dE/dP is −28.3 meV per GPa.", "In this method a strain lowers the structure's energy, so it is mechanically unstable, and these results are for it with its symmetry kept.", "The remaining notes are on the crystal's structure and ground state.", "The crystal lies 44 meV per atom above another structure of this formula, a measured one (COD 1526458) in space group P2_1/c.", "Without spin–orbit coupling, a wide gap in r²SCAN of an oxide of Bi is typically within about 10% of the measured edge of absorption."]}, "run_times": {"this_property": ["r²SCAN relaxation in a fixed cell, 5 runs (10 atoms, 7×7×7 k-mesh): from 5 s to 17 s (both of those: 4 steps) on 16 vCPUs, summing to 48 s.", "r²SCAN single point with band energies, 3 runs (10 atoms, 4×4×4 k-mesh, bands at 38 k-points): 9 to 11 s each on 4 vCPUs (Intel Xeon), summing to 30 s.", "Together these used 15 vCPU-minutes."]}}